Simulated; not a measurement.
{"reaction": "Sn(NH2)3(NMe2) → Sn(NH2)2(NMe2) + NH2", "what": "Loss of NH2 from triamido(dimethylamido)tin as a radical, in the gas", "ligands": {"NH2": "amido", "NMe2": "dimethylamido"}, "about": "Each species is calculated as one uncharged molecule in vacuum, in its lowest form found, whatever its form in a real solid, liquid or vapour. Molecules are chosen to fill series, and some have never been made.", "series": ["Loss of NH2 from M(NH2)3(NMe2) as a radical, in the gas", "Loss of X from Sn(NMe2)X3 as a radical, in the gas", "Loss of NH2 from Sn(NH2)3Z as a radical, in the gas", "Loss of NH2 from Sn(NH2)ₙ(NMe2)₄₋ₙ as a radical, in the gas"], "method": {"program": "The DFT code, in Gaussian basis sets, with all electrons and scalar relativity (X2C).", "structures": "Shapes, conformers and spins were searched with the learned potential OrbMol-v2. The lowest few of each spin were then relaxed in PBE0-D3(BJ), which also gave the harmonic vibrations. That used x2c-TZVPPall on C and H, and the energies' basis on other atoms.", "energies": "Single points on those structures, each with a search for lower electronic states, in x2c-TZVPPall (quadruple zeta from K on) with added diffuse functions, and with no counterpoise correction. Open shells are unrestricted, and so is a singlet where that lowers it. Each species has the spin that is lowest in ωB97M-V, which is the main method. ωB97M(2) is a double hybrid.", "CCSD(T)": "On restricted Hartree–Fock orbitals, in x2c-TZVPPall, plus MP2's change on going to x2c-QZVPPall with added diffuse functions. Hf to Hg instead have cc-pwCVTZ-PP and cc-pwCVQZ-PP, with core potentials. The valence is correlated, with any shells just under it, and the rest is frozen. It isn't extrapolated to a complete basis.", "thermal_terms": "An ideal gas at 1 bar, of rigid rotors with PBE0-D3(BJ)'s unscaled harmonic vibrations. The entropy of modes under about 100 cm⁻¹ is damped by Grimme's formula. Only one conformer counts, so entropies and free energies of floppy molecules are rough. All the methods share these terms, and the spin–orbit shift.", "charges_and_bond_orders": "Intrinsic charges and spin populations come from the DFT code's own form of intrinsic atomic orbitals, and bond orders are Wiberg–Mayer indices in similar orbitals.", "spin_orbit_coupling": "Its shift is that of self-consistent two-component PBE0, in a triple-zeta basis with spin–orbit core potentials on heavy atoms. A light degenerate radical has its first-order lowering instead, and a free F, Cl or Br atom has its hydride's shift plus that lowering (an atom's from the DFT code's built-in PBE atom)."}, "check_against_measurements": "This reaction counts as unchecked, as the check had too few cases like it. On 36 measured main-group bond enthalpies (nearly all to H, halogens or alkyls, and none of them to Ga or In), ωB97M-V is off by a mean of 10 kJ/mol (3.1%), and passes the marks that were set beforehand.", "check_of_the_search": "Of 139 random reactions that were searched again, with 2.5 times the effort and other random starts, 0 of 263 species and 2 of 32 saddles came out over 4 kJ/mol lower. The largest fall in a barrier was 41 kJ/mol (13%). The reaction enthalpies moved by a mean of 0.1 kJ/mol (0.04%). That leaves out 1 whose repeat hadn't ended.", "products_less_reactants": {"enthalpy_at_298_K_kJ_per_mol": {"ωB97M-V": 302.1, "PBE0-D3(BJ)": 281.8, "r²SCAN-D4": 260.5, "ωB97M(2)": 308.0, "CCSD(T)": 303.4}, "agreement": "The 5 values agree on its sign. They span 48 kJ/mol, or 16% of ωB97M-V's.", "its_parts_kJ_per_mol": {"ωB97M-V electronic energy": 317.4, "spin–orbit shift": -0.2, "PBE0-D3(BJ) zero-point energy": -19.1, "heating to 298 K": 4.1}, "PBE0-D3(BJ)_entropy_at_298_K_J_per_mol_K": 167, "ωB97M-V_Gibbs_energy_at_1_bar_kJ_per_mol": {"298 K": 252, "500 K": 218, "700 K": 184}, "D3(BJ)_dispersion's_part_of_PBE0's_value_kJ_per_mol": 6.7}, "the_broken_bond_in_PBE0-D3(BJ)": {"ligand": "NH2", "distances_Å": {"Sn–N": 2.026}, "bond_order": 0.82, "relaxed_force_constant_N_per_m": 261, "ligand's_intrinsic_charge_e": -0.39, "ligand's_Bader_charge_e": -0.54, "electronic_energy_to_part_the_unrelaxed_fragments_kJ_per_mol": 323, "their_relaxation_afterwards_kJ_per_mol": {"the rest": -26, "the ligand": -2}}, "ceilings_on_the_rate": {"method": "A rough ceiling, as no path was searched: the equilibrium constant, times the rate at which the two products would rejoin if every collision of hard spheres 5 Å across did so, and at most kT/h. A barrier to rejoining, a change of spin or the need to line up makes the real rate lower, perhaps by powers of ten. It's the forward rate alone, in the high-pressure limit, so a small molecule at a reactor's pressure can be far slower, and a surface far faster. The rates aren't checked against measurements, and an error of 10 kJ/mol changes one 8-fold at 300 °C. The methods share their entropies, whose error can be tenfold too, and isn't in the spread.", "200 °C": {"log10_of_the_rate_per_s": {"ωB97M-V": -14.6, "PBE0-D3(BJ)": -12.3, "r²SCAN-D4": -10.0, "ωB97M(2)": -15.2, "CCSD(T)": -14.7}, "spread_across_methods_in_powers_of_ten": 5.2, "in_ωB97M-V": {"set_by": "the products' parting", "ΔH_kJ_per_mol": 301, "log10_of_the_prefactor_of_exp(−ΔH/RT)_per_s": 18.7}}, "300 °C": {"log10_of_the_rate_per_s": {"ωB97M-V": -8.8, "PBE0-D3(BJ)": -6.9, "r²SCAN-D4": -5.0, "ωB97M(2)": -9.3, "CCSD(T)": -8.9}, "spread_across_methods_in_powers_of_ten": 4.3, "in_ωB97M-V": {"set_by": "the products' parting", "ΔH_kJ_per_mol": 301, "log10_of_the_prefactor_of_exp(−ΔH/RT)_per_s": 18.6}}, "400 °C": {"log10_of_the_rate_per_s": {"ωB97M-V": -4.7, "PBE0-D3(BJ)": -3.2, "r²SCAN-D4": -1.5, "ωB97M(2)": -5.2, "CCSD(T)": -4.8}, "spread_across_methods_in_powers_of_ten": 3.7, "in_ωB97M-V": {"set_by": "the products' parting", "ΔH_kJ_per_mol": 299, "log10_of_the_prefactor_of_exp(−ΔH/RT)_per_s": 18.5}}}, "species": [{"species": "Sn(NH2)3(NMe2)", "name": "triamido(dimethylamido)tin", "formula": "C2H12N4Sn", "spin": "singlet", "starts_relaxed": {"by the learned potential": 44, "by DFT, until clearly higher": 3}, "in_PBE0-D3(BJ)": {"bonds_to_the_centre": [{"ligand": "NH2", "count": 3, "distances_Å": {"Sn–N": 2.026}, "bond_order": 0.82, "relaxed_force_constant_N_per_m": 261, "ligand's_intrinsic_charge_e": -0.39}, {"ligand": "NMe2", "count": 1, "distances_Å": {"Sn–N": 2.017}, "bond_order": 0.78, "relaxed_force_constant_N_per_m": 271, "ligand's_intrinsic_charge_e": -0.38}], "angles_degrees": {"N–Sn–N": [103, 123, 124]}, "centre's_charge_e": {"intrinsic": 1.53, "Bader": 2.16}, "dipole_moment_D": 0.64, "highest_filled_level_eV": -5.96, "orbital_gap_eV": 5.2, "zero_point_energy_kJ_per_mol": 414.6, "entropy_at_298_K_J_per_mol_K": 453, "strongest_harmonic_infrared_bands_[cm⁻¹,km/mol]": [[526, 338], [544, 160], [996, 99], [2952, 225], [3011, 124]], "atoms_Å": "Sn 0.000 0.000 0.000; N 0.040 -0.747 1.883; H -0.107 -0.047 2.598; H -0.625 -1.493 2.038; N 0.241 -1.654 -1.142; H 0.354 -1.462 -2.128; H 1.014 -2.235 -0.847; N 1.345 1.510 0.093; H 1.542 1.943 -0.799; H 2.225 1.236 0.508; C -2.016 2.191 -0.345; N -1.627 0.880 -0.805; C -2.756 0.063 -1.179; H -2.711 2.159 0.510; H -2.522 2.742 -1.149; H -1.141 2.771 -0.046; H -2.427 -0.929 -1.495; H -3.294 0.519 -2.020; H -3.484 -0.065 -0.362"}}, {"species": "Sn(NH2)2(NMe2)", "name": "diamido(dimethylamido)tin", "formula": "C2H10N3Sn", "spin": "doublet", "⟨S²⟩_in_ωB97M-V": 0.761, "starts_relaxed": {"by the learned potential": 32, "by DFT, until clearly higher": 2}, "in_PBE0-D3(BJ)": {"bonds_to_the_centre": [{"ligand": "NH2", "count": 2, "distances_Å": {"Sn–N": 2.059}, "bond_order": 0.87, "relaxed_force_constant_N_per_m": 220, "ligand's_intrinsic_charge_e": -0.36}, {"ligand": "NMe2", "count": 1, "distances_Å": {"Sn–N": 2.065}, "bond_order": 0.88, "relaxed_force_constant_N_per_m": 195, "ligand's_intrinsic_charge_e": -0.26}], "angles_degrees": {"N–Sn–N": [101]}, "centre's_charge_e": {"intrinsic": 0.97, "Bader": 1.45}, "centre's_intrinsic_spin_population": 0.43, "dipole_moment_D": 1.54, "highest_filled_level_eV": -5.46, "orbital_gap_eV": 2.5, "zero_point_energy_kJ_per_mol": 345.1, "entropy_at_298_K_J_per_mol_K": 425, "strongest_harmonic_infrared_bands_[cm⁻¹,km/mol]": [[524, 184], [616, 140], [1552, 52], [2969, 286], [3017, 75]], "atoms_Å": "Sn 0.000 0.000 0.000; N -1.001 1.224 -1.318; H -1.516 0.722 -2.031; H -0.377 1.865 -1.796; N -0.950 0.443 1.767; H -1.085 -0.345 2.387; H -1.862 0.851 1.589; C 2.733 1.052 -0.840; N 1.766 1.046 0.227; C 2.374 1.124 1.530; H 3.470 0.239 -0.763; H 3.293 1.996 -0.829; H 2.240 0.969 -1.811; H 1.605 1.132 2.303; H 2.950 2.055 1.613; H 3.072 0.297 1.732"}}, {"species": "NH2", "name": "aminyl radical", "formula": "H2N", "smiles": "[NH2]", "spin": "doublet", "⟨S²⟩_in_ωB97M-V": 0.753}], "run_times": ["search over shapes, conformers and spins, with the learned potential OrbMol-v2, 3 runs (3 to 19 atoms): 13 to 224 s each on 4 vCPUs (AMD EPYC).", "PBE0-D3(BJ) relaxations and vibrations, in the DFT code, 2 runs (16 to 19 atoms): 301 to 317 s each on 8 vCPUs (AMD EPYC).", "single points in four functionals, with PBE0's charges and bond orders, in the DFT code, 2 runs (16 to 19 atoms): 58 to 96 s each on 8 vCPUs (AMD EPYC).", "PBE0-D3(BJ) relaxations and vibrations, in the DFT code (3 atoms): 11 s on 4 vCPUs (AMD EPYC).", "single points in four functionals, with PBE0's charges and bond orders, in the DFT code (3 atoms): 13 s on 4 vCPUs (AMD EPYC).", "PBE0 single points without and with spin–orbit coupling, in the DFT code (19 atoms): 11 s on 8 vCPUs (AMD EPYC).", "CCSD(T) in a triple-zeta basis, and MP2 in a quadruple-zeta one, in the DFT code, 2 runs (16 to 19 atoms): 288 to 887 s each on 16 vCPUs (AMD EPYC).", "PBE0 single points without and with spin–orbit coupling, in the DFT code, 2 runs (3 to 16 atoms): 6 to 130 s each on 4 vCPUs (AMD EPYC).", "CCSD(T) in a triple-zeta basis, and MP2 in a quadruple-zeta one, in the DFT code (3 atoms): 6 s on 4 vCPUs (AMD EPYC).", "PBE0-D3(BJ) single points of the two unrelaxed fragments, in the DFT code (16 atoms): 12 s on 4 vCPUs (AMD EPYC)."]}